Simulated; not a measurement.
{"formula": "Sr3SiO", "space_group": "Imma", "property": "spin–orbit splittings at the band edges", "method": {"name": "r²SCAN with spin–orbit coupling", "program": "dft", "known_error": "In our tests on 11 semiconductors with no atom heavier than tellurium, r²SCAN's split-off energies were typically 5% under the measured ones (in Carrier and Wei, arXiv:cond-mat/0403409), while its gaps are usually too narrow, and its spin splittings have had only one test against measurement (Sakano et al., arXiv:1205.3005)."}, "notes": ["The bands, and so the gap, were made self-consistent with spin–orbit coupling, with no atom moved.", "The crystal has an inversion, which with time reversal keeps every level twofold, so no band's spins are split.", "The remaining notes are on the crystal's structure and ground state.", "A measured crystal that otherwise matches it is reported with a distortion to a lower symmetry, which the calculated one lacks."], "caution": "The crystal's structure or ground state is in some doubt; see the notes after the results.", "values": {"r²SCAN_gap_without_the_coupling_eV": 0.37, "r²SCAN_gap_with_the_coupling_eV": 0.37, "valence_top_at": "Γ", "conduction_bottom_at": "Γ", "valence_spin_splitting_meV": 0, "valence_spin_splitting_coefficient_α_eV_Å": 0, "conduction_spin_splitting_meV": 0, "conduction_spin_splitting_coefficient_α_eV_Å": 0}, "measured": ["Measured on Sr3SiO (Pnma): band gap 0.84 eV (powder, diffuse reflectance).", "Measured on Sr3SiO (Pnma): optical gap 0.84 eV (from a Tauc plot for a direct gap, at room temperature, by diffuse reflectance, on a pressed powder)."], "structure": {"cell": {"a": 7.077, "b": 10.032, "c": 7.121}, "sites": [["Sr", "4e", 0, 0.25, 0.0594], ["Sr", "8g", 0.25, 0.5308, 0.25], ["Si", "4e", 0, 0.25, 0.504], ["O", "4a", 0, 0, 0]], "relaxed_in": "r²SCAN+rVV10", "starting_structure": "a guess, made by putting other elements into another crystal's structure, and relaxing or resizing it with learned potentials"}, "ground_state": {"method": "r²SCAN+rVV10", "program": "dft", "energy_above_hull_meV_per_atom": 0, "magnetic_order": "none"}, "notes_on_the_results": {"notes": ["Without the coupling, the valence edge at Γ has three levels within 110 meV. With it, the second pair of levels there lies 51 meV lower than the first, and the third 113 meV lower. The closest fit to one threefold level has a split-off energy of 25 meV. That doesn't count as a value, since unrelated levels can fit so small an energy by chance.", "Without the coupling, the conduction edge isn't a threefold level that lies clear of the other bands, so it gets no split-off energy.", "The remaining notes are on the crystal's structure and ground state.", "In r²SCAN+rVV10, a gap as narrow as this crystal's is often half the real one, or less."]}, "run_times": {"this_property": ["r²SCAN single point, 2 runs (10 atoms): 7 s (48 k-points) and 9 s (144 k-points) on 4 vCPUs (AMD EPYC).", "r²SCAN single point with band energies (10 atoms, 108 k-points, bands at 98 k-points): 9 s on 16 vCPUs (AMD EPYC).", "r²SCAN single point with band energies, 2 runs (10 atoms, 108 k-points, bands at 5 k-points): 9 to 10 s each on 4 vCPUs (AMD EPYC).", "r²SCAN+SOC single point with band energies (10 atoms, 4×4×4 k-mesh, with a search for the band edges over many further k-points): 10 s on 16 vCPUs (AMD EPYC).", "Together these used 7.4 vCPU-minutes."]}}